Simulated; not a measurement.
{"formula": "MnPd3In", "space_group": "C2/c", "property": "plasma frequency and Fermi velocity", "method": {"name": "r²SCAN", "program": "The DFT code and BoltzTraP2 26.3.1", "known_error": "In our tests on 28 metals, its plasma frequencies missed the measured ones by 13% in the median and were mostly too high, most of all in the magnets Fe and FeSn, at 1.7 and 2.6 times the measured."}, "notes": ["BoltzTraP2 interpolated the bands from 2620 irreducible k-points. The sums over the Fermi surface are at 300 K, without spin–orbit coupling, averaged over magnetic domains. The plasma frequency is Drude's, unscreened. All electrons are taken to have one mean free path λ, which isn't calculated. Correlations that make electrons heavier are left out.", "These are the figures of the magnetic order that is given, and can change much with that order.", "The remaining notes are on the crystal's structure and ground state.", "r²SCAN can give a metal moments that are too large, or that the real one lacks, and can choose the wrong order."], "caution": "The crystal's structure or ground state is in some doubt; see the notes after the results.", "structure": {"cell": {"a": 4.68, "b": 14.834, "c": 4.683, "beta": 101.9}, "sites": [["Mn", "4e", 0, 0.1423, 0.25], ["Pd", "4e", 0, 0.5541, 0.25], ["Pd", "4e", 0, 0.75, 0.25], ["Pd", "4e", 0, 0.9468, 0.25], ["In", "4e", 0, 0.3533, 0.25]], "relaxed_in": "r²SCAN", "starting_structure": "a calculated one from the Alexandria database"}, "values": {"plasma_frequency_eV": 4.28, "rms_fermi_velocity_1e5_m_per_s": 5.74, "resistivity_times_mean_free_path_1e-16_ohm_m2": 16.4, "lowest_plasma_frequency_eV": 3.72, "highest_plasma_frequency_eV": 4.57, "resistivity_times_mean_free_path_along_best_axis_1e-16_ohm_m2": 14.5, "resistivity_times_mean_free_path_along_worst_axis_1e-16_ohm_m2": 20.7}, "ground_state": {"method": "r²SCAN", "program": "dft", "energy_above_hull_meV_per_atom": 45, "magnetic_order": "antiferromagnetic"}, "notes_on_the_results": {"notes": ["The plasma frequency is 4.57 eV at 2° from [10−1], 4.48 along b and 3.72 at 2° from [101], with a root mean square of 4.28. On their own k-mesh, these sums have 0.34 states per eV and atom at the Fermi level.", "The resistivity times λ is 14.5 × 10⁻¹⁶ Ω m² along [10−1], 15.1 along b and 20.7 along [101], with a harmonic mean of 16.4.", "The remaining notes are on the crystal's structure and ground state.", "In its magnetic order, a distortion strains the crystal by up to 0.3%, which is averaged out in the structure that is given."]}, "run_times": {"this_property": ["r²SCAN single point with band energies, 23 runs (20 atoms, 336 k-points, spin-polarised): from 61 s (bands at 122 k-points) to 4.5 min (bands at 262 k-points) on 16 vCPUs, summing to 64 min.", "BoltzTraP2, band interpolation and Boltzmann transport, 4 runs (20 atoms, 16 bands): from 4 s (122 irreducible k-points) to 34 s (2,620 irreducible k-points) on 4 vCPUs (AMD EPYC), summing to 51 s.", "Together these used 17 vCPU-hours."]}}